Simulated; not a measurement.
{"formula": "MnRu2As", "space_group": "Fm-3m", "property": "Bader charges", "method": {"name": "r²SCAN, with Bader's analysis of the density", "program": "our DFT code", "known_error": "In our tests on over 100 crystals, our DFT code's and VASP's mean charges of an element differed by 0.01 e in the median, and by about 0.3 e at most, in perchlorates, where our DFT code's match a calculation with all the electrons."}, "notes": ["A Bader charge is not an oxidation state: in a salt it's usually smaller, and in an alloy it also counts how the atoms share the space.", "Our own script averages the atoms' charges, and gives any maximum of the density on a bond between two like atoms of a non-metal or metalloid to those atoms.", "Electrons between the atoms, as in an electride, count as an atom's unless the density has a maximum there.", "The remaining notes are on the crystal's structure and ground state.", "r²SCAN can give a metal moments that are too large, or that the real one lacks, and can choose the wrong order."], "caution": "The crystal's structure or ground state is in some doubt; see the notes after the results.", "values": {"mean_charges_e": {"Mn": 0.81, "Ru": -0.36, "As": -0.08}, "mean_basin_volumes_Å3": {"Mn": 9.6, "Ru": 15.3, "As": 13.9}}, "structure": {"cell": {"a": 6.004}, "sites": [["Mn", "4a", 0, 0, 0], ["Ru", "8c", 0.25, 0.25, 0.25], ["As", "4b", 0.5, 0.5, 0.5]], "relaxed_in": "r²SCAN", "starting_structure": "a calculated one from the Alexandria database"}, "ground_state": {"method": "r²SCAN", "program": "our DFT code", "energy_above_hull_meV_per_atom": 74, "magnetic_order": "antiferromagnetic", "kind_of_order_is_decided_in_this_method": false}, "notes_on_the_results": {"notes": ["The remaining notes are on the crystal's structure and ground state.", "The magnetic order is undecided, since the lowest states are too close to rank with confidence.", "In its magnetic order, a distortion strains the crystal by up to 0.6% and shifts atoms by up to 0.03 Å, which is averaged out in the structure that is given."]}, "run_times": {"this_property": ["Our DFT code, r²SCAN single point with Bader charges (8 atoms, 2,048 k-points, spin-polarised): 26 s on 16 vCPUs (AMD EPYC)."]}}